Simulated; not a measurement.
{"material": "amorphous Si₆₆C₃₄ at 2.531 g/cm³", "nominal_atomic_percent": {"C": 34.0, "Si": 66.0}, "how_its_cells_were_made": "Learned potentials (NEPs) cooled 6 melts of about 100 atoms (starting temperature 3100 to 3700 K) at 7.1 to 110 K/ps, at the stated density. Of several coolings of each, the amorphous one of lowest energy was annealed by the learned potential PET-MAD. The amorphous ones were 1 from NEP89 and 5 from the NEP fitted to PBEsol. VASP, in r²SCAN+rVV10 without spin, then relaxed each glass's atoms at 0 K. Springs hindered gas molecules from forming while it was hot. The density is an input. So fast a quench leaves far more dangling bonds than a real film has, and the composition may really crystallise or unmix.", "cell": "Number 6 of 6. One cell's values scatter about the glass's.", "atoms_in_the_cell": {"C": 34, "Si": 66}, "structure": {"method": "A learned potential's quench, last relaxed in r²SCAN+rVV10 by our DFT code.", "cubic_cell_side_angstrom": 11.406, "positions_angstrom": {"C": [[9.56, 3.55, 10.23], [5.03, 4.54, 2.52], [6.7, 4.36, 11.07], [2.79, 7.58, 9.13], [3.87, 7.73, 6.68], [5.35, 10.64, 5.85], [4.57, 0.5, 5.56], [7.11, 1.86, 9.16], [9.85, 5.85, 0.26], [4.26, 3.04, 9.56], [0.05, 6.12, 9.06], [5.48, 5.74, 8.41], [2.02, 5.96, 1.87], [3.45, 1.75, 3.09], [4.12, 7.52, 3.48], [4.18, 5.76, 11.13], [2.07, 2.38, 5.78], [3.17, 8.57, 0.34], [3.12, 5.27, 4.86], [2.69, 10.04, 0.08], [5.89, 8.25, 10.08], [6.51, 2.08, 3.65], [6.84, 8.37, 7.15], [7.29, 8.17, 3.72], [0.38, 8.33, 0.15], [2.69, 4.87, 7.67], [6.5, 6.94, 1.39], [5.97, 6.05, 5.37], [8.34, 6.18, 8.98], [5.19, 3.26, 6.59], [1.45, 3.99, 10.64], [5.67, 9.67, 1.48], [5.54, 1.66, 0.76], [8.55, 9.04, 0.69]], "Si": [[10.63, 1.07, 8.08], [3.0, 1.0, 4.72], [7.14, 11.22, 5.69], [5.12, 9.12, 6.96], [1.65, 2.31, 0.11], [3.83, 9.85, 1.54], [9.49, 6.76, 5.82], [6.16, 4.87, 6.84], [9.7, 1.26, 2.37], [7.76, 6.55, 2.73], [9.91, 7.25, 9.06], [0.35, 11.39, 2.51], [8.45, 4.91, 7.46], [1.5, 10.5, 4.54], [3.33, 3.85, 6.14], [5.92, 1.88, 5.46], [9.97, 7.81, 11.37], [7.62, 0.48, 3.3], [1.21, 5.35, 5.05], [1.37, 2.0, 7.56], [2.17, 8.07, 7.39], [1.09, 5.93, 7.4], [1.29, 7.13, 10.2], [4.39, 0.23, 7.38], [2.33, 5.45, 0.08], [2.71, 8.86, 3.3], [7.75, 3.28, 4.46], [8.43, 5.05, 10.58], [5.04, 2.51, 2.5], [6.94, 2.45, 11.07], [5.71, 8.16, 2.7], [9.81, 5.39, 2.12], [0.8, 9.86, 6.8], [7.37, 11.29, 9.19], [0.79, 10.24, 0.32], [1.75, 2.04, 2.46], [6.4, 5.02, 3.84], [6.72, 7.15, 8.7], [3.53, 5.65, 3.03], [10.12, 8.7, 7.19], [1.8, 7.83, 1.39], [8.62, 9.18, 2.78], [7.26, 7.45, 5.5], [2.17, 11.31, 8.15], [3.99, 1.74, 10.96], [0.81, 3.14, 4.45], [5.41, 9.94, 9.3], [0.52, 6.08, 3.0], [4.25, 6.76, 5.19], [3.78, 6.35, 8.02], [9.36, 1.96, 0.08], [2.46, 3.56, 9.0], [8.31, 10.88, 11.36], [8.1, 9.87, 7.32], [10.33, 7.64, 3.67], [6.45, 11.39, 1.33], [5.63, 5.38, 0.92], [9.94, 3.26, 3.59], [11.38, 0.78, 10.46], [5.39, 2.23, 8.27], [4.1, 7.59, 10.52], [8.92, 2.75, 8.62], [5.17, 4.68, 9.93], [3.47, 11.01, 10.11], [6.71, 8.47, 0.35], [11.07, 4.73, 10.35]]}}, "density": {"method": "It's an input.", "g_per_cm3": 2.53}, "pressure": {"method": "The static pressure at that density, in r²SCAN+rVV10 by our DFT code.", "known_error": "It was within 1.5 GPa of VASP's in 19 films. It depends on the quench, and isn't a prediction of a deposited film's stress.", "gpa": -6.2}, "thermal_conductivity": {"method": "Calculated by the harmonic theory of Allen and Feldman, in r²SCAN+rVV10 without spin, by our plane-wave PAW DFT code. That relaxed the cell's atoms again at its volume, to 0.003 eV/Å, and found its force constants by perturbation theory, at 500 eV and the k-point (¼, ¼, ¼). They were interpolated to 4×4×4 wavevectors. The long-ranged forces of the Born charges are left out in this cell, where the filled and empty levels at that k-point, which may be a defect's, lie within 0.5 eV, and the levels there are smeared by 0.05 eV. A mode's diffusivity sums its couplings to the others by the heat flux, and we gave that sum's delta function a Gaussian's standard deviation of 1.4 meV, which is four spacings of the lower half of the modes. The modes have Bose–Einstein statistics, and the structure is frozen at every temperature. Anharmonicity, the long free paths of sound waves, any electrons' heat and a film's interfaces are left out.", "known_error": "It failed its check, and can read far too low. For 17 films of silicon nitride, silicon and carbon at room temperature, it gave a median 0.7 of the measured value, and 0.4 to 1.0 for eight in ten. It told them apart no better than one constant does. Hydrogenated silicon came out at a third of the measured value, and a bulk diamond-like carbon at under a tenth. Three carbon films read 0.8 to 1.5 at room temperature, and 0.4 to 0.9 at 100 K.", "cautions": ["Some of these results are doubtful; see the notes after them."], "at_300_k_w_per_m_k": 0.856, "along_x_y_and_z_at_300_k_w_per_m_k": [0.852, 0.756, 0.96], "by_temperature_w_per_m_k": {"100 K": 0.417, "150 K": 0.606, "200 K": 0.728, "250 K": 0.805, "300 K": 0.856, "400 K": 0.915, "500 K": 0.946, "600 K": 0.964}, "notes_on_the_results": {"cautions": ["In this cell, halving or doubling the Gaussian changes the value at 100 K by 18%."]}}, "run_times": ["r²SCAN+rVV10 relaxation, perturbation theory and Allen–Feldman sums in our DFT code (100 atoms): 603 s on 16 vCPUs (AMD EPYC)."]}